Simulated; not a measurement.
{"subject": "InGaZnO₄ with Hf on 6.25% of the In sites (7.7×10²⁰ cm⁻³)", "series": ["Dopants on 6.25% of the In sites of InGaZnO₄ (7.7×10²⁰ cm⁻³)", "Hf on In in InGaZnO₄"], "host": {"name": "InGaZnO₄", "space_group": "R3m", "conventional_vectors_ang": {"a": [-1.655, 2.867, 0.0], "b": [3.311, 0.0, 0.0], "c": [0.0, 0.0, -25.765]}, "about": "Its lattice was relaxed beforehand in our DFT code, with r²SCAN. It's a crystal with its Ga and Zn in separate layers. Real IGZO has those mixed, and in transistors is mostly amorphous.", "conduction_edge_at": "Γ", "valence_edge_at": "0.33 of the way from Γ to Z"}, "cell": {"about": "One neutral dopant in a periodic cell with the undoped lattice, so the dopants form an ordered array, all of them substitutional, with no pairs, clusters or compensating defects. It doesn't show whether so much can be dissolved, or how much of it would be active in a real sample. In particular, one neutral dopant can't form a negative DX centre by taking another's electron.", "formula": "Zn16In15Ga16O64Hf", "nearest_dopants_apart_ang": 11.5, "vectors_ang": [[-6.621, 3.823, 8.588], [6.621, 3.823, 8.588], [0.0, 7.646, -8.588]]}, "structure": {"method": "r²SCAN in VASP 6.6.1 (our patched build), on a k-mesh of 3×3×3, through Γ, with our own optimiser. PBEsol first relaxed 6 starts with no symmetry in a cell of 63 atoms: the dopant on its site, with its neighbours moved out or in, with a bond broken in either of two ways, and shaken. r²SCAN then relaxed the lowest few there, each with the symmetry that it nearly had, and the best once more with no symmetry and a bond stretched. The lowest, and up to three others that might be lower at this concentration, were then relaxed in this cell. A form with less symmetry is taken only if it's lower by about 0.03 eV. In r²SCAN, a dopant whose valence differs from the replaced atom's began with a moment, and unless one is given lost it, or was lower without it. A hybrid's own relaxation, which wasn't run, might trap a carrier that this leaves free.", "site": "In site, beside 6 O", "point_group": "3m", "keeps_the_site's_symmetry": true, "dopant's_move_ang": 0.07, "bonds_ang": ["O 2.103", "O 2.103", "O 2.103", "O 2.104", "O 2.104", "O 2.104"], "the_replaced_atom's_bonds_ang": ["O 2.185", "O 2.185", "O 2.185", "O 2.191", "O 2.191", "O 2.191"], "atoms_near_the_dopant_ang": ["Hf 0.000 0.000 0.000", "O 1.606 -0.927 -0.993", "O 0.000 1.854 -0.993", "O -1.606 -0.927 -0.993", "O 1.553 0.897 1.100", "O 0.000 -1.794 1.100", "O -1.553 0.897 1.100", "O 0.000 0.000 -2.906", "In 1.661 2.883 0.074", "In -1.661 2.883 0.074", "In 1.667 -2.880 0.074", "In 3.328 -0.003 0.074", "In -1.667 -2.880 0.074", "In -3.328 -0.003 0.074", "Ga 1.657 -0.957 -2.981", "Ga 0.000 1.914 -2.981", "Ga -1.657 -0.957 -2.981", "Zn 1.649 0.952 3.097", "Zn 0.000 -1.904 3.097", "Zn -1.649 0.952 3.097", "O 0.000 0.000 3.662", "O 3.284 1.896 -0.986", "O 0.000 -3.792 -0.986", "O -3.284 1.896 -0.986", "O 3.294 -1.902 1.121", "O 0.000 3.804 1.121", "O -3.294 -1.902 1.121"], "other_forms": [{"energy_over_it_eV": 0.0, "site": "In site, beside 6 O", "point_group": "3m", "keeps_the_site's_symmetry": true, "dopant's_move_ang": 0.04, "bonds_ang": ["O 2.098", "O 2.098", "O 2.098", "O 2.107", "O 2.107", "O 2.107"]}], "notes": ["Another site or form lies close, and the other methods might prefer it."]}, "lattice_strain": {"method": "r²SCAN in VASP 6.6.1 (our patched build): the doped cell's stress, less the undoped cell's and corrected for the plane waves' cutoff and the forces left on its atoms, over the host's stiffness. This is the strain that would free the cell, to first order, averaged over the dopant's orientations. It includes the free carriers' own effect. The bands below are at the undoped lattice, and the gap's further change is the undoped host's under this strain, in r²SCAN.", "known_error": "Against measured lattices, for 17 dopants in Si, Ge, diamond, GaAs, GaSb and two oxides, the median error in the strain over the dopants' density was 0.25 Å³, or 9%, with every sign right, which passed our check. In those oxides, Nb's in SrTiO₃ was 1% too large, and Sn's in In₂O₃ 37% too small. It has no layered host.", "mean_linear_strain_percent": 0.093, "by_axis_percent": {"across c": 0.079, "along c": 0.12}, "linear_strain_over_the_dopants'_density_ang3": 1.21, "gap's_further_change_eV": -0.011}, "bands": {"method": "Each method is a self-consistent run in VASP 6.6.1 (our patched build) on the structure above, with a Gaussian smearing of 0.08 eV and no spin–orbit coupling. Our own script unfolds its orbitals by projecting them on the host's Bloch states. A doped cell's band edge is where most of the weight of the host's edge state has gone, so the dopant's own states may lie in the gap beyond it. Where the dopant splits degenerate states, an edge or valley is the mean of those that fold onto one k-point of the cell. Changes are from the same cell with no dopant, and an edge's own shift is against the mean potential at the cores of the host's atoms beyond the dopant's neighbours. A share on an atom is that of the weight within all the atoms' spheres. Carriers count as free where over half of their orbital (or 35%, if that gives a whole number of them) lies on the host's few states nearest the edge, or nearly all on its nearest dozen, and the edge itself holds some. Two filled orbitals that share one such state evenly count as one. The plane waves reach 430 eV, with the PAW files Ga_d_GW, Hf_pv, In_d_GW, O_GW and Zn_GW. The undoped host's Fermi surface for that many carriers comes from fine k-meshes of its primitive cell, in the same method, at 0 K, and gives the rigid bands' values. The unfolded band's shift and slope at one pair of k-points then give the values with the dopant, and those with the same carriers in a uniform background in its place. Those points lie away from the array's Bragg planes, on HSE06's surface for the nearest of 0.5, 1, 2 or 3 carriers in the cell. An ordered array also slows an orbital just by mixing in the host's states that it folds nearby, as a random alloy wouldn't. So the slope is divided by that which the same mixture of up to 14 of the nearest would have in the rigid bands. The Fermi level and the edges keep the array's repulsion between those states, except among nearly level ones, whose mean is taken. The optical mass is ne²/ε₀ωp², with ωp unscreened, so a measured plasma edge lies lower by about √ε∞. It has no enhancement by phonons. None of these functionals has the carriers' dynamical screening, which narrows a real doped crystal's gap, and only the hybrid has part of their exchange. The absorption edge is the lowest vertical transition that the carriers don't block, whether or not it's allowed, with no excitons or band tails. The band that holds no carriers is taken to shift as its edge does. The array folds host states near the conduction edge onto each other, and the dopant's self-consistent potential mixes them. The scattering potential is the root-mean-square matrix element between those that first become nearly level, about 1.09 eV from the edge and 0.60 Å⁻¹ apart, times the cell's volume. Where a second band is nearly level at the same wavevector, the mean includes the element with it too, which may be zero by symmetry. In the Born approximation the rate of scattering between them goes as its square. It isn't a mobility, and says nothing of scattering between other states. It's left out where the dopant mixes them strongly with further levels. Levels are from the doped cell's valence edge, and their ranges are over the k-points that were run. The dopant's own are the states with over a quarter of their weight on it, within the energies that were looked at.", "known_error": "The masses missed our check against measured plasma energies: for 10 pairs of host and dopant, HSE06's median error was 32%, and the meta-GGAs' 19 to 34%. In HSE06, Mo in In₂O₃ got no mass, and counts as a miss. P in Ge was within 1%, Sn in In₂O₃ about 10% too light, C in GaAs 45% too heavy, and Nb in SrTiO₃ 65% too light. Two labs' masses for Al in ZnO themselves differ by a factor of 1.8. The rise of the absorption edge, or of the Fermi level over the valence edge, missed our check: for 10 donors in oxides and GaN, HSE06's was always above the measured one, by a median of 0.24 eV, or 82%, and the meta-GGAs' by 0.23 to 0.29 eV. It had the right order in 39 of the 41 pairs of one lab's samples that differ by over 0.05 eV. The gap's narrowing by carriers missed our check: for Si in β-Ga₂O₃ and Zn in GaAs, HSE06 gave only about 12% of that inferred from measurements, and the meta-GGAs about 5%. In our tests on F in ZnO and Al in Si, a cutoff of 620 eV with finer grids moved the meta-GGAs' change of gap, Fermi level and mass by at most 1%. For Al in 54 atoms of Si, a finer k-mesh moved HSE06's by 3%, 1% and under 1%. The array's shape matters. For 147 dopants in two shapes of cell, scaled to one concentration, r²SCAN's change of gap differed by a median of 0.012 eV (28% of it), and for one in ten by over 0.04 eV, or more than its own size. Between two shapes of cell, for 120 donors and acceptors in r²SCAN, the dopant's effect on the Fermi level differed by a median of 0.006 eV (2% of its depth), and for one in ten by over 0.04 eV (9%). Its effect on the mass differed by under 4% of the mass for nine in ten.", "r²SCAN, a meta-GGA": {"k_mesh": "3×3×3, through Γ", "spin": "It was run without spin.", "outcome": "Each dopant gives 1 free electron to the host's conduction band, or 7.7×10²⁰ cm⁻³.", "undoped_gap_eV": 1.746, "gap_change_eV": 0.021, "conduction_edge": {"shift_eV": 0.025, "weight_kept_percent": 99, "on_the_dopant_percent": 0.7}, "valence_edge": {"shift_eV": 0.004, "weight_kept_percent": 99, "on_the_dopant_percent": 0.0}, "free_electrons": {"with_the_dopant": {"fermi_level_above_the_conduction_edge_eV": 0.977, "fermi_level_above_the_valence_edge_eV": 2.744, "absorption_edge's_rise_eV": 1.0, "optical_mass_in_electron_masses": 0.397, "unscreened_plasma_energy_eV": 1.63}, "undoped_in_a_uniform_background": {"gap_change_eV": -0.001, "fermi_level_above_the_conduction_edge_eV": 1.003, "absorption_edge's_rise_eV": 1.003, "optical_mass_in_electron_masses": 0.389, "unscreened_plasma_energy_eV": 1.65}, "undoped_with_rigid_bands": {"fermi_level_above_the_conduction_edge_eV": 1.0, "absorption_edge's_rise_eV": 1.001, "optical_mass_in_electron_masses": 0.39, "optical_mass_by_axis": {"across c": 0.388, "along c": 0.394}, "unscreened_plasma_energy_eV": 1.65, "states_at_the_fermi_level_per_eV_cm3": 1.5e+21}}, "band_at_the_fermi_surface": {"slope_over_the_undoped_band's": 0.98, "with_only_the_seven_nearest_put_down_to_the_array": 0.98, "with_the_array's_own_slowing": 0.98, "weight_kept_percent": 99, "on_the_dopant_percent": 0.7, "mostly_in_its_shell": "s", "on_the_replaced_atom_when_undoped_percent": 1.8}, "scattering_potential_for_electrons_eV_ang3": 38.0, "dopant's_own_levels": [{"shell": "d", "lies": "in the conduction band", "mean_eV": 5.06, "range_eV": [4.8, 5.64], "filled_percent": 0, "on_the_dopant_percent": 39}], "energies_looked_at_eV": [-1.1, 5.3]}, "TASK, a meta-GGA made for band gaps": {"k_mesh": "3×3×3, through Γ", "spin": "It was run without spin.", "outcome": "Each dopant gives 1 free electron to the host's conduction band, or 7.7×10²⁰ cm⁻³.", "undoped_gap_eV": 2.672, "gap_change_eV": -0.005, "conduction_edge": {"shift_eV": -0.002, "weight_kept_percent": 99, "on_the_dopant_percent": 0.6}, "valence_edge": {"shift_eV": 0.003, "weight_kept_percent": 99, "on_the_dopant_percent": 0.0}, "free_electrons": {"with_the_dopant": {"fermi_level_above_the_conduction_edge_eV": 0.902, "fermi_level_above_the_valence_edge_eV": 3.57, "absorption_edge's_rise_eV": 0.9, "optical_mass_in_electron_masses": 0.406, "unscreened_plasma_energy_eV": 1.61}, "undoped_in_a_uniform_background": {"gap_change_eV": -0.023, "fermi_level_above_the_conduction_edge_eV": 0.925, "absorption_edge's_rise_eV": 0.905, "optical_mass_in_electron_masses": 0.398, "unscreened_plasma_energy_eV": 1.63}, "undoped_with_rigid_bands": {"fermi_level_above_the_conduction_edge_eV": 0.918, "absorption_edge's_rise_eV": 0.921, "optical_mass_in_electron_masses": 0.401, "optical_mass_by_axis": {"across c": 0.396, "along c": 0.413}, "unscreened_plasma_energy_eV": 1.62, "states_at_the_fermi_level_per_eV_cm3": 1.5e+21}}, "band_at_the_fermi_surface": {"slope_over_the_undoped_band's": 0.99, "with_only_the_seven_nearest_put_down_to_the_array": 0.99, "with_the_array's_own_slowing": 0.98, "weight_kept_percent": 99, "on_the_dopant_percent": 0.6, "mostly_in_its_shell": "s", "on_the_replaced_atom_when_undoped_percent": 1.7}, "scattering_potential_for_electrons_eV_ang3": 43.0, "dopant's_own_levels": [{"shell": "d", "lies": "in the conduction band", "mean_eV": 5.8, "range_eV": [5.49, 6.32], "filled_percent": 0, "on_the_dopant_percent": 44}], "energies_looked_at_eV": [-1.2, 6.2]}, "LAK, a meta-GGA made for gaps and bonding": {"k_mesh": "3×3×3, through Γ", "spin": "It was run without spin.", "outcome": "Each dopant gives 1 free electron to the host's conduction band, or 7.7×10²⁰ cm⁻³.", "undoped_gap_eV": 1.978, "gap_change_eV": 0.024, "conduction_edge": {"shift_eV": 0.029, "weight_kept_percent": 99, "on_the_dopant_percent": 0.7}, "valence_edge": {"shift_eV": 0.004, "weight_kept_percent": 99, "on_the_dopant_percent": 0.0}, "free_electrons": {"with_the_dopant": {"fermi_level_above_the_conduction_edge_eV": 0.95, "fermi_level_above_the_valence_edge_eV": 2.952, "absorption_edge's_rise_eV": 0.976, "optical_mass_in_electron_masses": 0.4, "unscreened_plasma_energy_eV": 1.63}, "undoped_in_a_uniform_background": {"gap_change_eV": 0.01, "fermi_level_above_the_conduction_edge_eV": 0.973, "absorption_edge's_rise_eV": 0.984, "optical_mass_in_electron_masses": 0.393, "unscreened_plasma_energy_eV": 1.64}, "undoped_with_rigid_bands": {"fermi_level_above_the_conduction_edge_eV": 0.971, "absorption_edge's_rise_eV": 0.973, "optical_mass_in_electron_masses": 0.393, "optical_mass_by_axis": {"across c": 0.39, "along c": 0.399}, "unscreened_plasma_energy_eV": 1.64, "states_at_the_fermi_level_per_eV_cm3": 1.5e+21}}, "band_at_the_fermi_surface": {"slope_over_the_undoped_band's": 0.98, "with_only_the_seven_nearest_put_down_to_the_array": 0.98, "with_the_array's_own_slowing": 0.98, "weight_kept_percent": 99, "on_the_dopant_percent": 0.7, "mostly_in_its_shell": "s", "on_the_replaced_atom_when_undoped_percent": 1.8}, "scattering_potential_for_electrons_eV_ang3": 37.0, "dopant's_own_levels": [{"shell": "d", "lies": "in the conduction band", "mean_eV": 5.21, "range_eV": [4.89, 5.69], "filled_percent": 0, "on_the_dopant_percent": 42}], "energies_looked_at_eV": [-1.1, 5.5]}, "no_result": {"HSE06": "It wasn't run in this cell."}, "agreement": "The methods agree on the number of free carriers. At the undoped lattice the gap widens in r²SCAN and LAK, and changes by no more than 0.01 eV in TASK. Against the rigid bands', the optical mass changes by no more than 8% in r²SCAN, TASK and LAK."}, "run_times": ["PBEsol relaxation of a doped cell in VASP, 6 runs (63 atoms): 411 to 732 s each on 8 vCPUs (AMD EPYC, Intel Xeon).", "r²SCAN relaxation of a doped cell in VASP, 17 runs (63 to 112 atoms): 705 to 9,971 s each on 32 vCPUs (AMD EPYC, Intel Xeon).", "r²SCAN bands of the doped cell in VASP (112 atoms): 1,704 s on 32 vCPUs (AMD EPYC).", "r²SCAN bands of the undoped cell in VASP (112 atoms): 1,329 s on 32 vCPUs (Intel Xeon).", "r²SCAN bands of the undoped cell with carriers in a uniform background in VASP (112 atoms): 1,928 s on 32 vCPUs (AMD EPYC).", "TASK bands of the doped cell in VASP (112 atoms): 2,568 s on 32 vCPUs (AMD EPYC).", "TASK bands of the undoped cell in VASP (112 atoms): 3,031 s on 32 vCPUs (AMD EPYC).", "TASK bands of the undoped cell with carriers in a uniform background in VASP (112 atoms): 2,335 s on 32 vCPUs (AMD EPYC).", "LAK bands of the doped cell in VASP (112 atoms): 1,727 s on 32 vCPUs (Intel Xeon).", "LAK bands of the undoped cell in VASP (112 atoms): 1,080 s on 32 vCPUs (Intel Xeon).", "LAK bands of the undoped cell with carriers in a uniform background in VASP (112 atoms): 1,717 s on 32 vCPUs (AMD EPYC).", "r²SCAN stress of the doped cell in VASP (112 atoms): 2,931 s on 32 vCPUs (AMD EPYC).", "r²SCAN stress of the undoped cell in VASP (112 atoms): 1,818 s on 32 vCPUs (AMD EPYC)."]}